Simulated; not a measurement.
{"film": "amorphous Sn–Zn oxide (Sn:Zn = 1:2)", "defect": "one added H", "series": "Added H atoms in amorphous Sn–Zn oxide (Sn:Zn = 1:2), from site to site", "method": "Plane-wave PAW DFT in our DFT code, at the one k-point (¼, ¼, ¼) and at the film's own fixed lattice. r²SCAN found the structures, with the middle of a smooth cutoff at 330 eV in the searches and then at 540 eV. HSE06, DD-PBE0 and HISS are single points at those structures, at 510 eV. DD-PBE0 has 1/ε∞ = 0.269 of exact exchange, by the film's calculated ε∞, and HISS is a double range-separated hybrid. An even number of electrons was relaxed without spin, and then tested for a lower magnetic state in r²SCAN, but in the hybrids only at saddles with a narrow gap. \"HSE06, relaxed\" is no single point, but has each structure converged again in HSE06. At each charge DFT relaxed starting structures about the site, and for a full shell that stayed there a learned potential proposed more. The lowest form at the site was taken, which needn't be the lowest in the cell. Where hops were searched, it then settled, step by step, into any lower minimum that it reaches with its electrons kept, either over less than 0.2 eV or, if that minimum is no hop away, by a way no higher than its lowest hop. Values are for the settled form unless they say otherwise. H was searched throughout one sphere, of radius 3.5 Å about an O, so its forms lie at different places. At +1 it's a hydroxyl. At −1 it was searched as H⁻ on metal, and separately as a hydroxyl beside two electrons that metals trap within 4.2 Å of the H, and a level takes the lower of those in each method unless it says otherwise. That second search mostly began by drawing two metals together as the O between them made way, or by making room for a lone pair on any Sn, Sb or Ge. It had no learned potential, hops or settling, so how fast its form arises is unknown, and charge 0 wasn't started from it. A formation energy has the Fermi level at the conduction edge, counts O from ½O₂ and H from ½H₂ at rest, and has Kumagai and Oba's correction for a charge's images. A level (q/q′) is the Fermi level at which those charges tie. Levels are counted from the same method's conduction edge in the perfect cell, with its atoms at rest, so a negative one is in the gap and a positive one in the band. That edge is at Γ, from a 2×2×2 mesh. Electrons that spread over more than a quarter of the atoms are the band's, and give no value. Atoms' shares and charges, lengths and harmonic wavenumbers are r²SCAN's. A free energy adds the ideal gas and three modes for each atom that comes or goes, and no other change in the film's vibrations or edges. To see whether the glass itself had relaxed, each full shell's form was undone, with any missing O put back in the best of up to 25 holes. A form one hop away wasn't, and may include such a gain. It's the end of one of the lowest few hops, and others may end lower. A metal counts as bonded to O and to H within 2.6 and 2.35 Å for Sn and 2.5 and 2.25 Å for Zn. A bond to O is broken or made if it passes that by 0.15 Å on both sides. Coordinates are in Å from the O, the vacant site, the H or the middle of two H.", "film's_making": "The film is modelled by 6 cubic and periodic cells of 154 atoms, with no surface and no hydrogen of their own. They're fully oxidised (Sn at +4, Zn at +2), so no cation dopes them, and they have no carriers. A learned potential cooled each from a melt, at 30 K/ps from 1,900 to 700 K, at no pressure. Its cations began mixed at random, and cells so small can't show whether they would separate. 1 more of this film's cells was dropped for beginning to crystallise. r²SCAN relaxed the cells to zero pressure, though a cube keeps a shear stress, mostly of 1 to 2 GPa, and aged them: it put a vacancy (neutral, and +2) or a proton at each O, or a hydride beside each metal atom, relaxed, undid that and relaxed again, and kept forms that were over 0.04 eV lower with no O–O or metal–metal bond. A wider search can still find lower ones. A sputtered or ALD film isn't made so, and its structure may differ.", "known_errors": "A random sample of defects was repeated, across some tens of amorphous oxides of In or Sn with various other cations. At the same structures, 34 r²SCAN levels differed in VASP by 0.03 eV, and 70 formation energies by 0.05 (root mean squares; 2 and 4% of the gap). From each method's conduction edge, 136 levels lay on average 0.53 eV higher in r²SCAN than in the RPA with G₀W₀'s edge, and 0.38 higher in HSE06 (20 and 14% of G₀W₀'s gap). DD-PBE0's and HISS's differed from the RPA's by 2 and 4% of it (root mean squares), though their gaps are 19 and 23% wider. None of those was a one-electron level, or that of a hydroxyl's own search. At 16 sites in ten oxides with other cations than In, Ga and Zn, about 50% more starts were added to r²SCAN's search for a hydroxyl at −1. Fourteen kept their energy within 0.05 eV. One came out 0.09 eV higher, and one 0.74 lower, which lowers its level by about a third of r²SCAN's gap. The following tests are of the same methods in amorphous In–Ga–Zn oxides. At 34 sites r²SCAN's search was repeated with twice the effort and another seed. Of their 60 forms, 49 kept their energy within 0.05 eV. Seven came out lower, by up to 0.4 eV (about 30% of r²SCAN's gap), and four higher, by up to 0.75. Forms in five compositions were relaxed again in cells eight times as large, in r²SCAN at the lower cutoff and with no new search. Some bare vacancies then gave their electrons to the band, and fell by 0.4 to 1.5 eV (30% of r²SCAN's gap or more), so the small cell can hold forms that a film wouldn't. They were all three neutral ones whose filled level lay within 0.3 eV of the conduction edge, three of 13 from there to 0.7, and seven of nine at +1 within 0.6, but none of 13 deeper forms. With electrons kept at the defect, 39 levels moved by 0.05 eV (root mean square; 4% of that gap), and 81 formation energies by 0.06, but 20 others, in which more than five atoms move over 0.5 Å, by 0.18 (15%). Those tests were made before the hydroxyl was searched at −1. With about twice the starts its energy stayed within 0.05 eV at 17 of 24 sites, fell at six, by up to 0.3 eV (about 25% of r²SCAN's gap), and rose at one, by 0.4. A site then also starts from the whole cell's other minima, which lowered about one in eight, by a median of 0.3 eV and up to 1.2. Others may be missed by as much. In cells eight times as large, 20 forms with two electrons trapped beside one H were relaxed again too. Five of the nine whose filled level lay over r²SCAN's conduction edge or within 0.3 eV of it gave them to the band, but none of 11 deeper ones. With their electrons kept, their levels moved by 0.05 eV (root mean square; 3% of r²SCAN's gap). With the hydroxyl, 13 r²SCAN levels differed in VASP by 0.02 eV (2% of the gap), and 11 lay on average 0.57 eV over the RPA's, HSE06's 0.36 over, DD-PBE0's 0.04 under and HISS's 0.06 over (19, 12, 1 and 2% of G₀W₀'s gap). The correction for images puts its whole charge at the H, which by a model of two point charges lowers its level by about 0.02 eV.", "lab_check": "Nothing that this method gives for defects in this film has been checked against measurements. Against six measured amorphous oxides with Sn or Mg, HSE06's gaps were on average 31% too narrow, and HISS's and DD-PBE0's 12 and 15% off (root mean squares). What follows is of the same method in oxides of In, Ga and Zn alone. We found no measured thermodynamic level or formation energy of this defect in an amorphous film, so those and their trends with composition are unchecked. r²SCAN and HSE06 make H a shallow donor in crystalline ZnO, In₂O₃ and β-Ga₂O₃, as H or muonium is observed to be, while DD-PBE0 and HISS put its (+1/−1) level 0.3 eV under β-Ga₂O₃'s conduction edge. In dense amorphous InGaZnO₄ each method makes the lowest H⁺ stabler than the lowest H⁻ up to the conduction edge, in all eight cells, and in HSE06 no neutral atom was stable at any of 58 sites, as measured carriers and muons imply. A hydroxyl beside two trapped electrons, which was searched after that check, is stabler than the cell's lowest H⁺ at the edge in one of them in DD-PBE0 and HISS, and in none in r²SCAN or HSE06. With no bar set, H⁻'s filled level there (at the 50 or so sites where it stood out from the valence band) was on average 27% shallower in HSE06 than a measured state that grows with H but may be OH's, and 3 to 6% deeper in HISS and DD-PBE0. Five of hydrogen's harmonic wavenumbers in crystalline ZnO and In₂O₃ were 5.3% from measured ones in r²SCAN (root mean square, with the stretches' anharmonicity taken out), which just misses our bar of 5%. HSE06's gap of amorphous InGaZnO₄ is 21% under measured ones, and DD-PBE0's and HISS's are 8 to 9% over.", "cell": {"atoms": "Sn22 Zn44 O88", "side_Å": 12.36, "film's_density_g/cm³": 5.98}, "site": "cell 1, site 77, an O that was chosen at random, apart from its cell's others", "cell's_gap_eV": {"r²SCAN": 1.38, "HSE06": 2.49, "DD-PBE0": 3.38, "HISS": 3.44, "HSE06, relaxed": 2.54}, "calculated_static_permittivity_in_the_correction": 14.5, "charges": [{"charge": "+1", "starting_structures": "57, of which 10 went to another place or bonding", "hydrogen_is": "a hydroxyl", "hydrogen": [{"nearest_O_Å": 0.978, "next_O_Å": 1.71, "between_those_O_Å": 2.65, "nearest_O's_metals": "Sn at 2.04 Å (6 O), Zn at 2.15 Å (5 O)", "Bader_charge_e": 0.6}], "from_the_chosen_site_Å": 2.3, "film's_change": {"furthest_move": "Zn by 1.62 Å", "move_over_0.5_Å": "2 Zn and 3 O", "bonds_broken": "4 Zn–O", "bonds_made": "2 Zn–O"}, "atoms_within_3.5_Å_xyz": "H 0.00 0.00 0.00; O -0.73 0.62 0.19; O 0.99 -1.39 0.03; O 1.68 0.68 1.73; Zn -0.01 1.63 1.95; Sn -0.71 2.25 -1.03; Sn 1.32 -1.25 2.08; Zn 1.91 -0.95 -1.77; Sn -0.25 -2.62 -0.91; O -0.64 1.03 -2.61; O -0.53 -0.75 3.05; O -2.04 -1.89 -1.57; O 1.33 2.60 -1.29; O 0.57 -1.83 -2.66; Zn -2.03 -0.23 -2.58; O -0.37 3.21 0.73; Zn -2.94 -1.76 0.26; O -3.30 -0.13 1.17", "H's_wavenumbers_cm⁻¹": [3418, 1020, 829], "formation_energy_eV": {"r²SCAN": -1.33, "HSE06": -1.21, "DD-PBE0": -0.84, "HISS": -0.95, "HSE06, relaxed": -1.16}, "of_which_the_images'_correction_in_r²SCAN_eV": 0.08}, {"charge": "0", "searched_without": "any start from the hydroxyl beside trapped electrons, which with one electron may be a form too, and the lowest", "starting_structures": "2, of which 1 gave electrons to the conduction band", "hydrogen_is": "H on metal", "hydrogen": [{"nearest_O_Å": 2.195, "its_metals": "Zn at 1.79 Å (3 O), Zn at 1.80 Å (4 O)", "Bader_charge_e": -0.17}], "from_the_chosen_site_Å": 2.37, "film's_change": {"furthest_move": "Zn by 0.31 Å"}, "formation_energy_eV": {"r²SCAN": 1.94, "HSE06": 2.29, "DD-PBE0": 2.31, "HISS": 2.42}}, {"charge": "−1", "searched_as": "H⁻ on metal", "starting_structures": "45, of which 10 went to another place or bonding and 5 gave electrons to the conduction band", "hydrogen_is": "H on metal", "hydrogen": [{"nearest_O_Å": 2.608, "its_metals": "Zn at 1.59 Å (3 O), Zn at 1.68 Å (3 O)", "Bader_charge_e": -0.4}], "from_the_chosen_site_Å": 3.99, "film's_change": {"furthest_move": "O by 1.43 Å", "move_over_0.5_Å": "2 O and 1 Zn", "bonds_broken": "1 Zn–O", "bonds_made": "1 Zn–O"}, "atoms_within_3.5_Å_xyz": "H 0.00 0.00 0.00; Zn 1.18 1.07 -0.01; Zn -0.80 -0.34 1.44; O -2.40 0.57 0.84; O 2.66 -0.12 0.61; Zn 2.06 -1.76 -0.60; O -2.03 -1.16 -1.61; O -1.30 -2.19 1.32; O 1.08 2.12 -1.66; O 0.47 -2.71 -1.17; O 0.36 -0.60 3.03; Sn -1.52 -2.80 -0.58; Zn -3.31 -0.09 -0.76; O 2.21 2.51 0.91", "H's_wavenumbers_cm⁻¹": [1761, 1025, 509], "highest_filled_Kohn–Sham_level_with_over_8%_on_H,_where_near_or_over_the_valence_edge_eV": {"r²SCAN": -1.06, "HSE06": -2.12, "DD-PBE0": -3.0, "HISS": -3.01, "HSE06, relaxed": -2.17}, "formation_energy_eV": {"r²SCAN": 1.19, "HSE06": 1.1, "DD-PBE0": 0.72, "HISS": 0.74, "HSE06, relaxed": 1.06}, "of_which_the_images'_correction_in_r²SCAN_eV": 0.09, "to_add_for_a_free_energy_eV": {"for its H, against 0.05 bar of H₂": {"100 °C": 0.32}}}, {"charge": "−1", "searched_as": "a hydroxyl beside two trapped electrons", "starting_structures": "109, of which 43 gave electrons to the conduction band, 20 went to another place or bonding and 5 trapped their charge elsewhere in the film, but the structure given came from a search of the whole cell, whose runs are in that one's record", "hydrogen_is": "a hydroxyl", "hydrogen": [{"nearest_O_Å": 0.977, "next_O_Å": 1.75, "between_those_O_Å": 2.56, "nearest_O's_metals": "Zn at 1.89 Å (4 O), Zn at 1.99 Å (4 O)", "Bader_charge_e": 0.62}], "trapped_electrons": {"of_the_highest_filled_level": "Sn with 4 O has 21% (and gains 0.82 e), Zn with 3 O has 15% (and gains 0.25 e)", "closest_of_those_metals": "Sn–Zn at 2.52 Å, against 2.94 in the perfect film"}, "from_the_chosen_site_Å": 1.45, "film's_change": {"furthest_move": "O by 1.65 Å", "move_over_0.5_Å": "2 O and 2 Zn", "bonds_broken": "4 Zn–O", "bonds_made": "3 Zn–O"}, "atoms_within_3.5_Å_xyz": "H 0.00 0.00 0.00; O 0.15 -0.73 -0.63; O -1.19 1.25 0.29; Sn -2.29 0.12 -1.00; Zn 0.23 -2.50 0.03; O -0.71 -0.34 2.46; Zn 1.86 -0.79 -1.64; Sn -0.85 1.63 2.25; Zn -0.95 2.72 -1.00; O 1.43 1.63 2.16; Zn 2.81 0.54 1.24; O 3.04 0.59 -0.74; O 1.02 2.90 -1.00; Zn -2.40 -1.17 2.09; O 2.20 -2.47 -0.83; O -1.73 1.64 -2.55", "H's_wavenumbers_cm⁻¹": [3447, 928, 753], "trapped_electrons'_Kohn–Sham_level_eV": {"r²SCAN": -0.29, "HSE06": -0.97, "DD-PBE0": -1.78, "HISS": -1.59, "HSE06, relaxed": -1.06}, "formation_energy_eV": {"r²SCAN": 0.07, "HSE06": -0.28, "DD-PBE0": -0.67, "HISS": -0.79, "HSE06, relaxed": -0.32}, "of_which_the_images'_correction_in_r²SCAN_eV": 0.1, "to_add_for_a_free_energy_eV": {"for its H, against 0.05 bar of H₂": {"100 °C": 0.43}}}], "level_(+1/−1)_from_the_conduction_edge_eV": {"r²SCAN": 0.7, "HSE06": 0.46, "DD-PBE0": 0.08, "HISS": 0.08, "HSE06, relaxed": 0.42}, "that_level_with_each_form_at_−1_eV": {"searched as H⁻ on metal": {"r²SCAN": 1.26, "HSE06": 1.15, "DD-PBE0": 0.78, "HISS": 0.85, "HSE06, relaxed": 1.11}, "searched as a hydroxyl beside two trapped electrons": {"r²SCAN": 0.7, "HSE06": 0.46, "DD-PBE0": 0.08, "HISS": 0.08, "HSE06, relaxed": 0.42}}, "stable_charge_at_the_conduction_edge,_before_any_hop": {"r²SCAN": "+1", "HSE06": "+1", "DD-PBE0": "+1", "HISS": "+1", "HSE06, relaxed": "+1"}, "those_methods_agree_on_it": true, "notes": ["At charge +1, the film doesn't go back once the defect is undone, but in r²SCAN stays 0.06 eV over where it began.", "At charge 0, in relaxed HSE06, the electrons lie in the conduction band, so there is no value.", "At charge 0, the program warns of gap_may_close in relaxed HSE06.", "At charge 0, relaxing in HSE06 led to another structure, with a move of 1.9 Å, so that has no value.", "In the first form at −1, it settled outside the places or the bonding that were searched, and the values are for where it went.", "In the second form at −1, in r²SCAN, the highest filled level lies over the conduction edge or within 0.3 eV of it, so in a larger cell the band may take its electrons.", "In the second form at −1, the film doesn't go back once the defect is undone, but in r²SCAN stays 0.22 eV over where it began."], "note_on_the_runs": "A run of rough relaxations has up to four, with the time of all and the steps of the longest.", "run_times": ["rough r²SCAN relaxations of a search, in our DFT code, 64 runs (154 to 155 atoms): 64 to 2,074 s each on 4 vCPUs (AMD EPYC, Intel Xeon).", "relaxations with a learned potential, and not DFT, 2 runs (155 atoms): 6 to 7 s each on one shared H100.", "r²SCAN relaxation and single point, in our DFT code, 7 runs (154 to 155 atoms): 152 to 1,286 s each on 8 vCPUs (AMD EPYC, Intel Xeon).", "single points in HSE06, DD-PBE0, HISS, with the search for lower states, in our DFT code, 5 runs (154 to 155 atoms): 37 to 117 s each on one H100.", "HSE06 relaxation and single point, in our DFT code, 5 runs (154 to 155 atoms): 20 to 60 s each on one H100.", "r²SCAN force constants by finite differences, in our DFT code, 3 runs (155 atoms): 397 to 455 s each on 8 vCPUs (AMD EPYC, Intel Xeon).", "the molecule H₂ in each method, in our DFT code (2 atoms): 237 s on 8 vCPUs (Intel Xeon).", "single points in r²SCAN, HSE06, DD-PBE0, HISS, with the search for lower states, in our DFT code (154 atoms): 136 s on one H100.", "single points in HSE06, with the search for lower states, in our DFT code (154 atoms): 33 s on one H100."]}